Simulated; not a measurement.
{"formula": "AgBiSCl2", "space_group": "Cmcm", "property": "elastic stiffness", "method": {"name": "r²SCAN, from the stresses under strains of about 1% with the atoms relaxed, at 0 K", "program": "dft", "known_error": "In our tests of r²SCAN on semiconductors and insulators without moments, the bulk modulus was typically 6% from the measured one (167 crystals), and the shear modulus 4%, mostly too high (57)."}, "notes": ["The constants are the independent ones, in Voigt's notation, with x along a and y in the plane of a and b.", "The first three moduli are a polycrystal's, as Hill's means of Reuss's and Voigt's bounds, and they give the sound speeds and the Debye temperature. The hydrostatic bulk modulus is a single crystal's, in the limit of zero pressure. The minimum conductivity is Cahill's estimate of what vibrations alone would carry in the same solid fully disordered, at high temperature, and isn't the crystal's.", "An elastically stable crystal can still have unstable vibrations.", "The values leave out spin–orbit coupling.", "The remaining notes are on the crystal's structure and ground state.", "r²SCAN puts Cu's and Ag's filled d levels too high, so such a compound's gap is typically 1 to 2 eV too narrow, and can close.", "With spin–orbit coupling a gap in r²SCAN is usually too narrow, so it needn't be nearer the real one than the gap without."], "values": {"bulk_modulus_GPa": 42.3, "shear_modulus_GPa": 16.9, "young_modulus_GPa": 44.7, "poisson_ratio": 0.32, "elastically_stable": true, "elastic_constants_GPa": {"C11": 61.5, "C12": 27.6, "C13": 34.5, "C22": 45.3, "C23": 36.6, "C33": 105, "C44": 20.2, "C55": 14.3, "C66": 16.3}, "density_g_per_cm3": 5.73, "hydrostatic_bulk_modulus_GPa": 39.1, "bulk_modulus_bounds_GPa": [39.1, 45.5], "shear_modulus_bounds_GPa": [16.1, 17.7], "universal_anisotropy_index": 0.68, "bulk_over_shear_modulus": 2.5, "young_moduli_along_x_y_z_GPa": [42.7, 27.7, 72.5], "linear_compressibilities_along_x_y_z_per_TPa": [8.42, 16.0, 1.18], "longitudinal_sound_speed_km_per_s": 3.36, "transverse_sound_speed_km_per_s": 1.72, "mean_sound_speed_km_per_s": 1.92, "debye_temperature_K": 198, "minimum_lattice_thermal_conductivity_W_per_m_K": 0.45}, "structure": {"cell": {"a": 4.022, "b": 13.846, "c": 8.741}, "sites": [["Ag", "4a", 0, 0, 0], ["Bi", "4c", 0, 0.2911, 0.25], ["S", "4c", 0, 0.9186, 0.25], ["Cl", "8f", 0, 0.3427, 0.5614]], "relaxed_in": "r²SCAN", "starting_structure": "a measured one from the Crystallography Open Database"}, "ground_state": {"method": "r²SCAN", "program": "dft", "energy_above_hull_meV_per_atom": 0, "magnetic_order": "none"}, "run_times": {"this_property": ["r²SCAN relaxation in a fixed cell for the elastic constants, 7 runs (10 atoms, 96 k-points): from 6 s (1 step) to 21 s (5 steps) on 16 vCPUs (AMD EPYC), summing to 1.7 min."]}}